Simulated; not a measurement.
{"material": "amorphous Ti₅₀Hf₃₃Al₁₇ oxide", "nominal_atomic_percent": {"Al": 5.83, "Hf": 11.32, "O": 65.69, "Ti": 17.15}, "how_its_cells_were_made": "The learned potential PET-MAD-S 1.6 cooled 6 melts of about 100 atoms (starting temperature 3800 to 4400 K) at 84 to 97 K/ps, with its pressure corrected to DFT's, to 45% of their starting temperature, and then to 300 K in a few ps. VASP, in r²SCAN+rVV10 without spin, then relaxed each glass's atoms and volume at 0 K. Springs kept the hot anions from pairing. So fast a quench leaves more disorder than a real glass has, and the composition may really crystallise or unmix.", "cells": 6, "density": {"method": "The volume that VASP's r²SCAN+rVV10 gave after the learned potential's quench.", "known_error": "It was 4% from the measured density (root mean square) in 45 oxide glasses and dense films.", "g_per_cm3": 5.91}, "thermal_conductivity": {"method": "Calculated by the harmonic theory of Allen and Feldman, in r²SCAN+rVV10 without spin, by our plane-wave PAW DFT code. That relaxed each cell's atoms again at its volume, to 0.003 eV/Å, and found its force constants by perturbation theory, at 500 eV and Γ. They were interpolated to 4×4×4 wavevectors, with the long-ranged forces of the Born charges. A mode's diffusivity sums its couplings to the others by the heat flux, and we gave that sum's delta function a Gaussian's standard deviation of 1.3 meV, which is four spacings of the lower half of the modes. The modes have Bose–Einstein statistics, and the structure is frozen at every temperature. Anharmonicity, the long free paths of sound waves, any electrons' heat and a film's interfaces are left out.", "known_error": "It usually reads low, and it failed its check on films. For about 55 bulk oxide glasses at room temperature, it gave a median 0.8 of the measured value, and 0.65 to 1.1 for eight in ten. About a quarter of those were measured as diffusivities, which we multiplied by our own heat capacities. For 19 oxide and nitride films the median was 0.8 too, but that range was 0.5 to 1.6, and it predicted the changes between one laboratory's films no better than assuming none. In–Zn and In–Ga–Zn oxides read 0.45 to 0.75, and no oxide of Hf or Zr could be checked. Other temperatures are nearly unchecked, and the cold values can be much lower still, as Si₃N₄'s was at 100 K.", "numerical_tests": "In tests on three to fourteen oxide cells each, other k-points, a higher cutoff or HSE06 moved the value at 300 K by under 2%. Twice the atoms moved Al₂O₃'s by 2%, and SiO₂'s by −1 ± 8%. VASP's force constants, with our own sum, agreed within 3% in two cells.", "cautions": ["Some of these results are doubtful; see the notes after them."], "at_300_k_w_per_m_k": 1.03, "its_standard_error_over_the_cells": 0.03, "by_cell_at_300_k_w_per_m_k": {"1": 1.1, "2": 1.03, "3": 1.05, "4": 1.02, "5": 0.884, "6": 1.08}, "thermal_diffusivity_at_300_k_mm2_per_s": 0.388, "by_temperature_w_per_m_k": {"100 K": 0.43, "150 K": 0.647, "200 K": 0.814, "250 K": 0.937, "300 K": 1.03, "400 K": 1.14, "500 K": 1.2, "600 K": 1.24}, "notes_on_the_results": {"cautions": ["In cell 6, some interpolated modes away from Γ are imaginary, and are left out."]}}, "minimum_thermal_conductivity": {"method": "Cahill and Pohl's formula, for comparison, with the speeds of sound from Voigt's averages of VASP's r²SCAN+rVV10 elastic constants. For those a learned potential proposed how the ions follow a strain.", "known_error": "For about 75 oxides and nitrides, the value at 300 K was a median 1.0 times the measured one, and 0.7 to 1.6 for eight in ten. Such cells' Young's moduli average about a fifth under the measured ones, so the speeds are probably a tenth low.", "longitudinal_and_transverse_speeds_km_per_s": [5.87, 3.07], "at_300_k_w_per_m_k": 1.1, "at_high_temperature_w_per_m_k": 1.3}, "thermodynamics": {"method": "Our harmonic sums over the same r²SCAN+rVV10 modes of our DFT code, at constant volume.", "known_error": "They weren't checked against measurements. They leave out anharmonicity, expansion, the glass transition and the configurational entropy.", "heat_capacity_j_per_g_k": {"100 K": 0.161, "150 K": 0.259, "200 K": 0.339, "250 K": 0.4, "300 K": 0.446, "400 K": 0.506, "500 K": 0.541, "600 K": 0.562}, "vibrational_entropy_at_300_k_j_per_k_and_mole_of_atoms": 17.4, "zero_point_energy_mev_per_atom": 75.3}, "vibrations": {"method": "Our sums over the same harmonic r²SCAN+rVV10 modes and Allen–Feldman diffusivities of our DFT code, with the cells pooled. A participation ratio is 1 where all atoms share a mode's energy equally.", "known_error": "They weren't checked against measurements. In four cells of various glasses, VASP's wavenumbers agreed within about 5 cm⁻¹ (root mean square). So small a cell describes the lowest band poorly, and overstates a localised mode's participation ratio.", "columns": ["per cent of the modes", "their mean diffusivity in mm²/s", "per cent of the conductivity at 300 K", "their mean participation ratio at Γ", "per cent of the infrared intensity at Γ, by the Born charges of every cell"], "by_wavenumber_per_cm": {"0 to 100": [6.4, 0.623, 14.2, 0.17, 0.9], "100 to 200": [14.8, 0.408, 20.6, 0.32, 4.8], "200 to 300": [15.9, 0.395, 19.9, 0.45, 12.9], "300 to 400": [15.5, 0.385, 17.0, 0.44, 19.4], "400 to 500": [15.0, 0.352, 13.0, 0.41, 20.3], "500 to 600": [12.0, 0.305, 7.6, 0.36, 17.9], "600 to 700": [8.3, 0.286, 4.0, 0.31, 12.5], "700 to 800": [6.0, 0.296, 2.4, 0.27, 5.3], "800 to 900": [4.8, 0.237, 1.2, 0.16, 4.3], "900 to 1000": [1.2, 0.142, 0.1, 0.04, 1.6], "1000 to 1100": [0.1, 0.039, 0.0, 0.02, 0.1]}}, "dielectric_response": {"method": "Perturbation theory in r²SCAN+rVV10 by our DFT code, on a shifted 2×2×2 mesh, with the ions' part from the harmonic modes at Γ. One soft mode can dominate that part in a cell, so these are medians over every cell.", "known_error": "These weren't themselves checked against measurements. In 356 oxide cells both constants were a median 2% above those of a method in VASP, whose static constant erred by about 25% against measured oxides. That one was 1.6 to 1.8 times too high for five of nine films with much La or Zr, and only 0.4 to 0.6 of the four highest measured constants, those of Nb₂O₅, SrTa₂O₆, LaLuO₃ and a bismuth borate.", "electronic_dielectric_constant": 4.83, "static_dielectric_constant": 23.9, "mean_born_charges_e": {"Al": 3.17, "Hf": 5.26, "O": -2.45, "Ti": 4.86}}, "run_times": ["r²SCAN+rVV10 relaxation, perturbation theory with a field and Allen–Feldman sums in our DFT code, 6 runs (99 to 102 atoms): 537 to 605 s each on 16 vCPUs (AMD EPYC)."]}